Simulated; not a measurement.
{"formula": "La2PdAu3Sn2", "space_group": "P3m1", "property": "Bader charges", "method": {"name": "r²SCAN, with Bader's analysis of the density", "program": "our DFT code", "known_error": "In our tests on over 100 crystals, our DFT code's and VASP's mean charges of an element differed by 0.01 e in the median, and by about 0.3 e at most, in perchlorates, where our DFT code's match a calculation with all the electrons."}, "notes": ["A Bader charge is not an oxidation state: in a salt it's usually smaller, and in an alloy it also counts how the atoms share the space.", "Our own script averages the atoms' charges, and gives any maximum of the density on a bond between two like atoms of a non-metal or metalloid to those atoms.", "Electrons between the atoms, as in an electride, count as an atom's unless the density has a maximum there.", "The values leave out spin–orbit coupling."], "values": {"mean_charges_e": {"La": 1.66, "Pd": -0.71, "Au": -0.96, "Sn": 0.13}, "mean_basin_volumes_Å3": {"La": 21.4, "Pd": 21.2, "Au": 25.2, "Sn": 24.6}}, "structure": {"cell": {"a": 4.739, "c": 9.708}, "sites": [["La", "1a", 0, 0, 0], ["La", "1b", "1/3", "2/3", 0.498], ["Pd", "1a", 0, 0, 0.3264], ["Au", "1a", 0, 0, 0.6463], ["Au", "1b", "1/3", "2/3", 0.1664], ["Au", "1b", "1/3", "2/3", 0.8544], ["Sn", "1c", "2/3", "1/3", 0.2653], ["Sn", "1c", "2/3", "1/3", 0.7479]], "relaxed_in": "r²SCAN", "starting_structure": "a calculated one from the Open Quantum Materials Database"}, "ground_state": {"method": "r²SCAN", "program": "our DFT code", "energy_above_hull_meV_per_atom": 51, "magnetic_order": "none"}, "run_times": {"this_property": ["Our DFT code, r²SCAN single point with Bader charges (8 atoms, 540 k-points): 36 s on 4 vCPUs (AMD EPYC)."]}}